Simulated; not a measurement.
{"conductor": "Cu (fcc)", "space_group": "Fm-3m (225)", "shape": "a free-standing (100) film", "atoms_in_the_bare_cut's_repeat": "Cu4", "cover_on_the_upper_face": "Cl", "nominal_thickness_nm_at_r²SCAN's_lattice": 0.72, "series": ["The (100) films of Cu (fcc), with Cl on the upper face", "Covers on the 0.72 nm (100) film of Cu (fcc)"], "about": "The ballistic conductance counts the channels that are open along the current, with the atoms at rest. It's the most that this perfect periodic structure could pass, with ideal contacts, and isn't a resistivity: a real line conducts far less once it's longer than a mean free path, and roughness can scatter its surface's states most.", "method": "Plane-wave PAW DFT in VASP, in r²SCAN, PBEsol and RPBE, at 450 eV, with the datasets Cl and Cu, about 13 Å of vacuum and no dipole correction. The structure is r²SCAN's, and in PBEsol and RPBE it's scaled evenly to that method's own bulk volume, without being relaxed again. The self-consistent run, which gives the work function, has a Gaussian smearing of 0.06 eV, and k-points that span 96 Å or more. In its fixed potential we took the bands and their slopes at 256 k-points in r²SCAN, on a mesh that is 2 times as fine near the Fermi level. Our own script then continued each level linearly across its cell of that mesh, found the chemical potential at 300 K, and averaged the number of open channels over the electrons' energies. The bulk's values are calculated likewise, along the same direction. The nominal thickness is that of a layer that holds the conductor's atoms at the bulk's mean volume for an atom. The adsorption energy is over the bare film and half of a molecule of Cl2, at 0 K and with no zero-point energy, so a negative one binds. 1 fΩ m² is 10⁻¹⁵ Ω m², and one quantum is 77.5 µS.", "structure_found_by": "It's a flat cut through the crystal. It keeps r²SCAN's bulk lattice along its plane, in the shortest repeat. PBEsol relaxed all its atoms, both as cut and from a shaken start with no symmetry. The shaken one ended no lower, to within 4 meV, so r²SCAN then relaxed the other. Longer repeats and other packings weren't searched, so it needn't be the lowest form, and a real film might reconstruct or break up. One Cl atom in each 2 of those repeats was then set on the upper face at 6 places in turn, and the whole film was shaken and relaxed in PBEsol. Those ended up to 0.17 eV apart, and r²SCAN relaxed the lowest, in any symmetry that it nearly had and that cost it no energy. It did the same for the next that was over 0.02 eV higher, and this is the lower of the two. Other coverages, other orders and starts beneath the face weren't tried. The cover has one atom in every 2 repeats of the bare film, or 7.8 per nm². It's perfectly ordered, so it changes the bands but scatters nothing. Its atoms lie 3.6 Å apart, in rows that are 3.6 Å apart and run at 45° to [011] and 0° to [001]. r²SCAN's relaxation has 0.1 eV of smearing, and k-points that span 40 Å or more. With those it also tried a start with parallel moments and one with mixed signs. No moment of 0.1 μB stayed that lowers the cell by 3 meV, so the final runs start with no spin.", "tests": "Our sums gave free electrons' exact conductance within 1% in one, two and three dimensions, but they can miscount at a node or a small gap, usually upwards, unless the mesh there is very fine. Several metals' bulk conductances are within about 1% of those that a second code, our DFT code, gave by another method, and CoSi's and CuAl2's within 3%. A finer mesh moved most tested bulks' by at most about 1%. In seven films, of Cu, Ru, Mo, NiAl, MoP, CoSi and NbAs, a cutoff of 600 eV, 5 Å more vacuum, denser k-points or a finer mesh for the bands moved r²SCAN's conductance by at most 1.1%, its excess energy by 0.4% and its work function by 0.03 eV (0.7%). ", "lab_check": "The conductance hasn't been checked against measurements. The work functions missed our check, on 24 clean faces of ten elements, in films of 1.5 nm or more, against Derry, Kern and Worth's recommended values (as arXiv:1902.07811 quotes them). On average r²SCAN's were 0.28 eV (5.9%) off, PBEsol's 0.20 eV (4.2%) and RPBE's 0.41 eV (8.7%), mostly too low, where our mark was 5%. Their changes between faces were 38 to 43% off, against a mark of 35%, though about 89% had the right sign.", "results": {"r²SCAN": {"ballistic_conductance_along": {"[011]": {"in_quanta_of_2e2_over_h_per_nm_of_width": 7.37, "per_area_of_the_cross_section_per_fOhm_m2": 0.799, "the_bulk's_per_fOhm_m2": 1.17, "over_the_bulk's": 0.68, "over_the_bare_film's": 0.651, "quanta_with_the_chemical_potential_shifted_by_eV": {"-0.2": 7.53, "-0.1": 7.79, "+0.1": 6.05, "+0.2": 5.41}, "conductivity_over_the_bulk's_if_all_states_had_one_lifetime": 0.46}, "[001]": {"in_quanta_of_2e2_over_h_per_nm_of_width": 6.91, "per_area_of_the_cross_section_per_fOhm_m2": 0.749, "the_bulk's_per_fOhm_m2": 1.11, "over_the_bulk's": 0.676, "over_the_bare_film's": 0.667, "quanta_with_the_chemical_potential_shifted_by_eV": {"-0.2": 6.8, "-0.1": 7.09, "+0.1": 5.86, "+0.2": 5.36}, "conductivity_over_the_bulk's_if_all_states_had_one_lifetime": 0.46}}, "density_of_states_at_the_chemical_potential_per_eV_and_atom_of_the_conductor": 0.341, "the_bulk's_density_of_states": 0.282, "mean_of_the_two_faces'_work_functions_eV": 4.91, "adsorption_energy_eV_per_atom": -2.26}, "PBEsol": {"lengths_scaled_by": 0.9966, "ballistic_conductance_along": {"[011]": {"in_quanta_of_2e2_over_h_per_nm_of_width": 7.49, "per_area_of_the_cross_section_per_fOhm_m2": 0.814, "the_bulk's_per_fOhm_m2": 1.18, "over_the_bulk's": 0.688, "over_the_bare_film's": 0.66, "quanta_with_the_chemical_potential_shifted_by_eV": {"-0.2": 7.6, "-0.1": 7.85, "+0.1": 6.06, "+0.2": 5.42}, "conductivity_over_the_bulk's_if_all_states_had_one_lifetime": 0.459}, "[001]": {"in_quanta_of_2e2_over_h_per_nm_of_width": 7.0, "per_area_of_the_cross_section_per_fOhm_m2": 0.761, "the_bulk's_per_fOhm_m2": 1.12, "over_the_bulk's": 0.681, "over_the_bare_film's": 0.674, "quanta_with_the_chemical_potential_shifted_by_eV": {"-0.2": 6.87, "-0.1": 7.14, "+0.1": 5.88, "+0.2": 5.32}, "conductivity_over_the_bulk's_if_all_states_had_one_lifetime": 0.459}}, "density_of_states_at_the_chemical_potential_per_eV_and_atom_of_the_conductor": 0.362, "the_bulk's_density_of_states": 0.295, "mean_of_the_two_faces'_work_functions_eV": 4.91, "adsorption_energy_eV_per_atom": -2.11}, "RPBE": {"lengths_scaled_by": 1.0272, "ballistic_conductance_along": {"[011]": {"in_quanta_of_2e2_over_h_per_nm_of_width": 6.79, "per_area_of_the_cross_section_per_fOhm_m2": 0.716, "the_bulk's_per_fOhm_m2": 1.12, "over_the_bulk's": 0.64, "over_the_bare_film's": 0.635, "quanta_with_the_chemical_potential_shifted_by_eV": {"-0.2": 7.52, "-0.1": 7.67, "+0.1": 5.66, "+0.2": 5.51}, "conductivity_over_the_bulk's_if_all_states_had_one_lifetime": 0.445}, "[001]": {"in_quanta_of_2e2_over_h_per_nm_of_width": 6.43, "per_area_of_the_cross_section_per_fOhm_m2": 0.678, "the_bulk's_per_fOhm_m2": 1.05, "over_the_bulk's": 0.645, "over_the_bare_film's": 0.652, "quanta_with_the_chemical_potential_shifted_by_eV": {"-0.2": 6.87, "-0.1": 6.97, "+0.1": 5.57, "+0.2": 5.5}, "conductivity_over_the_bulk's_if_all_states_had_one_lifetime": 0.445}}, "density_of_states_at_the_chemical_potential_per_eV_and_atom_of_the_conductor": 0.347, "the_bulk's_density_of_states": 0.309, "mean_of_the_two_faces'_work_functions_eV": 4.8, "adsorption_energy_eV_per_atom": -1.65}}, "agreement_on_the_conductance_per_area": {"[011]": {"range_across_methods_as_percent_of_their_mean": 13, "it_is": "below the bulk's in every method"}, "[001]": {"range_across_methods_as_percent_of_their_mean": 11, "it_is": "below the bulk's in every method"}}, "inside_the_film": {"about": "In r²SCAN. The shares of the conductance along [011] weigh each state by its projections on the atoms' spheres, which favour d orbitals.", "layers": 4, "spacings_of_the_top_layers_in_the_bulk_and_here_A": [[1.788, 1.8], [1.788, 1.814], [1.788, 1.736]], "the_cover": {"atoms_per_nm2": 7.8, "height_over_the_conductor's_highest_atom_A": 1.66, "bonds_within_1.25_times_its_shortest_A": {"Cu": [2.44, 2.44, 2.44, 2.44]}, "percent_of_the_conductance": 3.6}, "percent_of_the_conductance_by_layer_from_the_top": [["Cu2", 22.1], ["Cu2", 24.5], ["Cu2", 25.5], ["Cu2", 24.3]]}, "structure_in_r²SCAN": {"repeat_A": [[2.5284, 2.5284, 0.0], [-2.5284, 2.5284, 0.0]], "currents'_directions": {"[011]": [1.0, 0.0, 0.0], "[001]": [0.707, 0.707, 0.0]}, "atoms_A": [["Cu", 1.162, 1.247, 7.561], ["Cu", -0.102, -0.018, 9.292], ["Cu", 1.162, 1.247, 11.11], ["Cu", -0.102, -0.018, 12.906], ["Cu", 1.162, 3.775, 7.551], ["Cu", -0.102, 2.511, 9.292], ["Cu", 1.162, 3.775, 11.101], ["Cu", -0.102, 2.511, 12.906], ["Cl", 1.162, 1.247, 14.562]]}, "run_times": ["r²SCAN relaxation of a bulk crystal, in VASP (1 atoms): 18 s on 16 vCPUs (AMD EPYC).", "r²SCAN bands of a bulk crystal, in VASP (1 atoms): 175 s on 16 vCPUs (AMD EPYC).", "PBEsol relaxation of a bulk crystal, in VASP, 2 runs (1 atoms): 5 to 10 s each on 16 vCPUs (AMD EPYC).", "PBEsol bands of a bulk crystal, in VASP (1 atoms): 83 s on 16 vCPUs (AMD EPYC).", "RPBE relaxation of a bulk crystal, in VASP, 2 runs (1 atoms): 6 to 14 s each on 16 vCPUs (AMD EPYC).", "RPBE bands of a bulk crystal, in VASP (1 atoms): 78 s on 16 vCPUs (AMD EPYC).", "PBEsol relaxation of a film, in VASP, 10 runs (4 to 9 atoms): 23 to 1,073 s each on 16 vCPUs (AMD EPYC, Intel Xeon).", "r²SCAN relaxation of a film, in VASP, 3 runs (4 to 9 atoms): 87 to 753 s each on 16 vCPUs (AMD EPYC, Intel Xeon).", "r²SCAN single point of a film, in VASP, 7 runs (4 to 9 atoms): 113 to 405 s each on 16 vCPUs (AMD EPYC, Intel Xeon).", "r²SCAN bands of a film, in VASP, 2 runs (4 to 9 atoms): 590 to 1,432 s each on 16 vCPUs (AMD EPYC).", "r²SCAN single point of a bulk crystal, in VASP (1 atoms): 98 s on 16 vCPUs (AMD EPYC).", "PBEsol bands of a film, in VASP, 2 runs (4 to 9 atoms): 160 to 500 s each on 16 vCPUs (AMD EPYC).", "PBEsol single point of a bulk crystal, in VASP (1 atoms): 50 s on 16 vCPUs (AMD EPYC).", "RPBE bands of a film, in VASP, 2 runs (4 to 9 atoms): 184 to 457 s each on 16 vCPUs (AMD EPYC).", "RPBE single point of a bulk crystal, in VASP (1 atoms): 128 s on 16 vCPUs (AMD EPYC).", "PBEsol relaxation of a film, in VASP, which ended unfinished (9 atoms): 1,965 s on 16 vCPUs (AMD EPYC).", "r²SCAN relaxation of a molecule, in VASP, 2 runs (2 atoms): 20 to 36 s each on 16 vCPUs (Intel Xeon).", "r²SCAN single point of a molecule, in VASP (2 atoms): 18 s on 16 vCPUs (AMD EPYC).", "PBEsol single point of a film, in VASP (4 atoms): 72 s on 16 vCPUs (AMD EPYC).", "PBEsol relaxation of a molecule, in VASP, 2 runs (2 atoms): 10 to 11 s each on 16 vCPUs (Intel Xeon).", "PBEsol single point of a molecule, in VASP (2 atoms): 6 s on 16 vCPUs (Intel Xeon).", "RPBE single point of a film, in VASP (4 atoms): 84 s on 16 vCPUs (AMD EPYC).", "RPBE relaxation of a molecule, in VASP, 2 runs (2 atoms): 8 to 14 s each on 16 vCPUs (AMD EPYC).", "RPBE single point of a molecule, in VASP (2 atoms): 9 s on 16 vCPUs (AMD EPYC)."]}